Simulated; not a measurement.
{"formula": "K2InCl5·H2O", "space_group": "Pnma", "property": "barrier to an ion's migration", "of": {"ion": "H", "charge": 1, "mechanism": "vacancy", "path": "the easiest"}, "method": {"name": "a search for hops in the learned potential PET-MAD, which gave no path to be calculated in r²SCAN", "program": "UPET 0.3.1 and ASE 3.30", "known_error": "Vacancies of H weren't tested against measurements, but plain r²SCAN missed 15 measured barriers of other atoms' vacancies by 0.12 eV on average."}, "notes": ["Within one search, any second potential only recalculates the energies, with no atom moved, and its figures aren't given here.", "The remaining notes are on the crystal's structure and ground state.", "The gap in r²SCAN is typically 20 to 30% too narrow, by our tests."], "structure": {"cell": {"a": 14.017, "b": 9.55, "c": 7.54}, "sites": [["K", "8d", 0.1522, 0.002, 0.1205], ["In", "4c", 0.3906, 0.25, 0.1911], ["O", "4c", 0.0223, 0.25, 0.4655], ["H", "8d", 0.0424, 0.1677, 0.5333], ["Cl", "4c", 0.2439, 0.25, 0.3782], ["Cl", "4c", 0.2935, 0.25, 0.9108], ["Cl", "4c", 0.4939, 0.25, 0.4662], ["Cl", "8d", 0.1033, 0.4876, 0.6945]], "relaxed_in": "r²SCAN", "starting_structure": "a measured one from the Crystallography Open Database"}, "values": {"barrier_eV": null}, "ground_state": {"method": "r²SCAN", "program": "dft", "energy_above_hull_meV_per_atom": 0, "magnetic_order": "none"}, "notes_on_the_results": {"notes": ["No barrier is given, since in the learned potential PET-MAD the atoms round the vacancy rearrange too far for it to be followed from site to site. That rests on structures that the potential relaxed and DFT didn't."]}, "run_times": {"this_property": ["The learned potential PET-MAD, relaxations and nudged elastic bands for a vacancy's hops, unfinished (87 atoms): 1.7 min on 16 vCPUs (AMD EPYC)."]}}